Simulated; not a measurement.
{"property": "migration barrier of a dopant or an impurity", "host": "BAs", "host_structure": "zinc-blende", "guest": "Ga", "defect": "interstitial Ga", "charge": 1, "unpaired_electrons": 0, "choice_of_charge": "A rough first look in r²SCAN tried the charges +3 and +1. This one was taken as the lowest of those over part of the gap. It needn't be the stable one at a given Fermi level.", "definition": "The highest point of the lowest path that was found on which the guest can travel without end in at least one direction, counted from the defect's lowest form (a form is a relaxed local minimum), at a fixed charge and spin. As for diffusion in equilibrium, the path needn't pass through that form, though a guest that starts there has to get out of it first. The guest may take a host atom's site while that atom stays beside it (within 3.3 Å for the lowest form, unless the path has a lower one, and about 4.7 Å on the way, or 0.3 Å more in the larger cell). It leaves out the energy to form the defect, and any trapping at others.", "method": "Plane-wave PAW DFT in our DFT code, on the host's r²SCAN lattice, with the supercell fixed and all atoms free. Forms were relaxed from many starts and joined by climbing-image elastic bands, in r²SCAN at 420 eV, in 64 sites with 2×2×2 k-points. The search then went on from its low forms and hops in 216 sites with one mean-value k-point. In all it took 148 relaxations and 121 bands in r²SCAN. r²SCAN's barrier is from single points on the deciding structures, at 520 eV with 2×2×2 k-points. HSE06's adds to each of those the change from r²SCAN to HSE06 in the 64-site cell, where both relaxed the forms and the bands. HSE06 had no search of its own. The barrier has no spin polarisation. Single points at 420 eV, with the searches' k-points, then tested the lowest form and the highest saddle against r²SCAN's triplet and, if that lay under 2.5 eV above, against a start with opposite spins. Warnings about magnetism can come from those. A charged cell has a uniform background, and no correction, which would nearly cancel in a barrier. There is no zero-point, thermal, spin–orbit or added dispersion term.", "known_errors": "Against measured barriers of interstitials, r²SCAN missed 13 in covalent semiconductors, mostly silicon, by 0.11 eV on average (at worst 0.75 too low); 5 of H, Li and He in TiO₂, SnO₂ and In₂O₃ by 0.42 eV on average (at worst 1.15 too low); and 10 loosely measured ones, most in nitrides, by 0.43 eV on average (at worst 1.15 too low). HSE06 did about as well. None was of a halogen or in HfO₂, ZrO₂ or Al₂O₃, and a measured barrier can include trapping or be along a harder direction. The search can miss a lower form or path. A second one, with other random starts and twice the effort, moved 3 of 97 barriers by over 0.1 eV. VASP, on the same structures, came within 0.02 eV of 18 r²SCAN barriers of closed-shell defects in hosts with a gap, on average, and 0.11 at worst.", "doubts": ["Some of these results are doubtful; see the notes after them."], "migration_barrier_eV": {"r2SCAN": 1.07, "HSE06": 1.04}, "r2SCAN_barrier_is_for_travel": "in all three dimensions", "directions": {"about": "These are r²SCAN's as relaxed, and those by extent count from form A. Directions and planes are in the conventional cell, and stand for their equivalents, which together may span more dimensions than one path does. All but the lowest had a lighter search, and so are upper bounds.", "r2SCAN_barriers_by_extent_of_travel_eV": {"in all three dimensions": 1.05}, "if_it_never_rests_on_a_host_site": {"r2SCAN_barrier_eV": 0.51, "from_a_form_whose_r2SCAN_energy_is_eV": 0.54, "which_is": "Ga between the sites. Nearest to the guest are 4 B at 2.13 Å and 6 As at 2.55 to 2.56 Å."}}, "path": {"about": "Structures and energies here are r²SCAN's as relaxed, before the final single points, and energies count from form A. A letter stands for all of a form's copies by symmetry, and a hop may be taken either way. Up to five of the lowest forms are listed, with those on the path. Other atoms than those named may lie well off their sites.", "forms": {"A": {"r2SCAN_energy_eV": 0.0, "is": "Ga on a site of B, with a displaced B atom 2.8 Å from it. Nearest to the guest are 4 As at 2.29 to 2.34 Å and 1 B at 2.81 Å."}, "B": {"r2SCAN_energy_eV": 0.26, "is": "Ga on a site of B, with a displaced B atom 3.0 Å from it. Nearest to the guest are 4 As at 2.28 to 2.30 Å."}, "C": {"r2SCAN_energy_eV": 0.44, "is": "Ga on a site of B, with a displaced B atom 3.2 Å from it. Nearest to the guest are 4 As at 2.27 to 2.29 Å."}, "D": {"r2SCAN_energy_eV": 0.54, "is": "Ga between the sites. Nearest to the guest are 4 B at 2.13 Å and 6 As at 2.55 to 2.56 Å."}, "E": {"r2SCAN_energy_eV": 0.86, "is": "Ga 0.5 Å from a site of As, with a displaced B atom 2.0 Å from it, and a host atom on another element's site. Nearest to the guest are 3 B at 1.99 to 2.02 Å and 1 As at 2.36 Å."}, "F": {"r2SCAN_energy_eV": 1.01, "is": "Ga between the sites. Nearest to the guest are 1 B at 1.89 Å, 1 B at 2.13 Å and 1 As at 2.20 Å."}}, "hops": [{"hop": 1, "between": ["D", "F"], "largest_moves": "Ga by 2.5 Å and As by 1.1 Å", "r2SCAN_energies_along_it_eV": [0.55, 0.84, 1.02, 0.98, 1.02, 1.05, 1.01], "is_the_highest": true}], "a_sequence_of_hops_that_repeats": [1, 1], "at_the_highest_saddle": "Nearest to the guest are 1 B at 1.89 Å, 1 As at 2.17 Å and 1 B at 2.31 Å.", "r2SCAN_top_of_the_lowest_path_found_that_passes_through_A_as_relaxed_eV": 1.67}, "r2SCAN_as_relaxed_by_sites_in_the_supercell_eV": {"64": 1.43, "216": 1.05}, "structures": {"about": "The cells are the host's r²SCAN ones. The atoms are those within 4.5 Å of the guest, in Å from it, as r²SCAN relaxed them. The saddle needn't lie beside the lowest form.", "space_group": "F-43m (216)", "conventional_cell_ang": [[4.784, 0.0, 0.0], [0.0, 4.784, 0.0], [0.0, 0.0, 4.784]], "supercell_ang": [[0.0, -14.351, 0.0], [-14.351, 0.0, 0.0], [0.0, 0.0, -14.351]], "lowest_form": ["Ga 0.00 0.00 0.00", "As -1.29 -1.42 1.25", "As -1.29 1.25 -1.42", "As 1.38 1.30 1.30", "As 1.84 -1.02 -1.03", "B 0.58 -1.94 -1.95", "B -2.39 2.36 -0.07", "B -2.39 -0.07 2.37", "B 0.05 2.39 2.40", "B 0.04 2.38 -2.49", "B 0.04 -2.50 2.39", "B 2.49 2.40 -0.04", "B 2.49 -0.05 2.40", "B -2.43 -0.06 -2.51", "B -2.43 -2.51 -0.06", "B 2.63 -2.52 0.09", "B 2.63 0.09 -2.51", "As -1.15 3.53 1.14", "As -1.15 1.13 3.53", "As -3.55 1.13 1.13", "B -0.38 -2.76 -2.74", "As 1.23 3.54 -1.25", "As 1.23 -1.25 3.54", "As -3.58 -1.26 -1.26", "As 1.24 1.14 -3.64", "As 1.24 -3.64 1.14", "As 3.74 -1.25 1.25", "As 3.74 1.25 -1.24", "As -1.30 -1.25 -3.76", "As -1.30 -3.77 -1.25"], "highest_saddle": ["Ga 0.00 0.00 0.00", "B -1.51 0.73 0.88", "As 0.51 -1.59 -1.39", "B 1.21 0.43 -1.92", "B 1.21 -2.07 0.58", "As -0.12 1.80 1.96", "As 2.33 1.63 -0.59", "As 2.32 -0.75 1.78", "As -2.52 1.69 -0.59", "B 1.10 2.84 0.62", "B -1.35 -2.13 -1.97", "As -2.51 -0.75 1.84", "B 1.11 0.46 3.00", "As -0.08 1.61 -3.02", "B -1.27 2.82 -1.80", "B 3.54 0.42 0.58", "As -0.07 -3.17 1.76", "B -1.26 -1.95 2.97", "As -2.47 -0.78 -3.03", "As 2.43 -0.78 -3.12", "As -0.07 4.02 -0.61", "As -2.47 -3.19 -0.63", "B -3.65 0.42 -1.79", "As 2.44 -3.28 -0.61", "B -3.64 -1.95 0.57", "As -0.07 -0.77 4.17", "B -1.26 0.41 -4.22", "B -1.31 2.94 3.10", "B 3.57 -1.99 -1.83"]}, "notes_on_the_results": {"doubts": ["r²SCAN's barrier changed by -0.38 eV from the smaller supercell to the larger, so it may not be converged in the cell's size.", "In r²SCAN a form with the displaced host atom further from the guest, or the host further rearranged, lies up to 0.8 eV below the lowest compact form. It isn't the zero here, so the barrier may be too low by that much, or the defect may break up before it travels.", "The lowest form's or the saddle's largest moves, in the smaller cell and then in HSE06, add up to over 0.8 Å, so HSE06's value is less sure."]}, "warnings_in_any_run_including_those_set_aside": {"cutoff_below_recommended": "The cutoff of 420 eV is below the recommended 500 eV.", "neb_end_point": "The last end point has a residual force of 0.0932 eV/Å, so the barrier from this end point is underestimated.", "barrier_in_doubt": "The path is highest at an end point, so it has no barrier, to the accuracy of force_tolerance.", "lost_moment": "An atom or the cell lost its initial magnetic moment."}, "run_times": ["a first look at one charge, with several r²SCAN relaxations side by side, in our DFT code (65 atoms): 214 s on 16 vCPUs (AMD EPYC).", "a stretch of the search, which is many r²SCAN relaxations and elastic bands, in our DFT code, 7 runs (65 to 217 atoms): 4,340 to 8,132 s each on 16 vCPUs (AMD EPYC).", "r²SCAN single point, in our DFT code, 2 runs (65 atoms): 34 to 35 s each on 16 vCPUs (AMD EPYC).", "r²SCAN single point, at the higher cutoff and on the finer mesh, in our DFT code, 2 runs (217 atoms): 147 to 186 s each on 16 vCPUs (AMD EPYC).", "relaxations in r²SCAN and then in HSE06, in our DFT code (65 atoms): 112 s on 16 vCPUs (AMD EPYC).", "elastic bands in r²SCAN and then in HSE06, with their ends' relaxations, in our DFT code (65 atoms): 833 s on 16 vCPUs (AMD EPYC).", "HSE06 single point, in our DFT code (65 atoms): 121 s on 16 vCPUs (AMD EPYC).", "r²SCAN single points that test a closed shell against spin-polarised states, in our DFT code (217 atoms): 615 s on 16 vCPUs (AMD EPYC).", "r²SCAN and HSE06 single points that test a closed shell against spin-polarised states, in our DFT code, 2 runs (65 atoms): 700 to 742 s each on 16 vCPUs (AMD EPYC)."]}